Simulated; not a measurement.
{"formula": "DyCoC", "space_group": "P4_2/mmc", "property": "surface energy and work function", "of": {"face": "(0 0 1)", "termination": "half a plane of Dy, with CoC at 1.73 Å beneath it as cut"}, "method": {"name": "r²SCAN on a slab", "program": "our DFT code", "known_error": "In our r²SCAN tests on four faces of Fe and Ni, work functions were 0.25 to 1.0 eV too low, and Fe's mean surface energy matched measurement; other magnets' are untested."}, "notes": ["The slab was started in the crystal's magnetic order, and no other was tried at the face.", "The surface stress is rough: in our test on one face of a metal, it went from 0.8 to 1.9 N/m with the mesh and the thickness.", "The moments are sizes, for each element's outermost atoms, however deep those lie. Each is within a sphere whose radius is about 0.4 of its atom's shortest bond, so a change in that bond at the face changes the value by that alone.", "The cut leaves half of one plane on each side, and a face that ends in a whole plane can have very different values.", "The slab is bare and stoichiometric. A learned potential (PET-OMat) chose its cut and starting positions, from which r²SCAN relaxed it. A reconstruction may have been missed, and no other thickness was tried.", "The remaining notes are on the crystal's structure and ground state.", "Dy is calculated as trivalent, with its 4f electrons held in the core, so their moment and levels are left out. Its PAW file is pslibrary's, regenerated with an added f projector that was set by agreement with VASP.", "r²SCAN can give a metal moments that are too large, or that the real one lacks, and can choose the wrong order."], "structure": {"cell": {"a": 3.626, "c": 6.91}, "sites": [["Dy", "2e", 0, 0, 0.25], ["Co", "2b", 0.5, 0.5, 0], ["C", "2c", 0, 0.5, 0]], "relaxed_in": "r²SCAN", "starting_structure": "a calculated one from the Materials Project", "slab": {"atoms": 48, "thickness_A": 13.8, "surface_cell": {"a": 7.25, "b": 7.25, "gamma": 90.0}}}, "values": {"surface_energy_J_per_m2": 2.18, "work_function_eV": 1.95, "tensile_surface_stress_averaged_over_directions_N_per_m": 0.9, "outer_atoms_move_out_from_slab_middle_A": {"Dy": -0.26}, "moment_within_spheres_of_topmost_atoms_μB": {"Co": 1.31}, "their_moment_within_spheres_in_the_crystal_μB": {"Co": 1.33}}, "ground_state": {"method": "r²SCAN", "program": "our DFT code", "energy_above_hull_meV_per_atom": 0, "magnetic_order_without_4f_moments": "antiferromagnetic"}, "notes_on_the_results": {"notes": ["The cut breaks 30.4 Dy–Co (3.09 Å), 22.8 Dy–Dy (3.46 to 3.63 Å) and 15.2 Dy–C (2.50 Å) bonds per nm², for the two new faces together.", "Another cut of this face gives 2.26 J/m², as the mean of its two sides."]}, "run_times": {"this_property": ["The learned potential PET-OMat, first guess at the structure, which DFT may not use (24 atoms): 9 s on 4 vCPUs (AMD EPYC).", "The learned potential PET-OMat, screening and relaxations of candidate slabs, 4 runs: from 61 s (at most 96 atoms, 1 face) to 4.9 min (at most 96 atoms, 7 faces) on 16 vCPUs, summing to 10 min.", "Our DFT code, r²SCAN relaxation in a fixed cell, 5 runs (spin-polarised, cell with vacuum): from 2.9 min (48 atoms, 25 k-points, 6 steps) to 14 min (96 atoms, 15 k-points, 9 steps) on 16 vCPUs (Intel Xeon), summing to 31 min.", "Our DFT code, r²SCAN single point, 9 runs (spin-polarised): from 2.5 min (24 atoms, 704 k-points) to 22 min (96 atoms, 35 k-points, cell with vacuum) on 16 vCPUs, summing to 81 min.", "Together these used 33 vCPU-hours.", "These runs were for 5 cuts of its faces together."]}}